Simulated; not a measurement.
{"formula": "Cs2Pu3O8(SeO3)2", "space_group": "P-1", "property": "electric field gradients and quadrupole couplings", "method": {"name": "r²SCAN+U (U = 1 eV on Pu)", "program": "dft", "known_error": "In our tests on 74 crystals, none a known magnet or with a U, 83 quadrupole couplings lay typically 10% from the measured ones, but small ones can be far off, and in four salts with nearly degenerate d orbitals Fe's Mössbauer splittings were mostly 1.6 to 3 times too large."}, "notes": ["The gradients are for atoms at rest. Vzz is the tensor's principal value of largest size. A coupling is the size of eQVzz/h, for the isotope's tabulated quadrupole moment Q (Stone, IAEA, INDC(NDS)-0833, 2021). A site's number counts its element's sites in the structure's order.", "Spin–orbit coupling is left out, which can move the gradients at and beside Pu. In our tests it moved some heavy elements' by next to nothing, and Bi's in Bi₂Se₃ by over half.", "The gradients are those of the magnetic state, whose order, uneven filling of the orbitals or slight distortion can give a site a gradient or an asymmetry that the structure's symmetry forbids. Where it makes a site's atoms differ, the largest is given. An NQR line leaves out the hyperfine field of that order, which would split it.", "The remaining notes are on the crystal's structure and ground state.", "r²SCAN+U can choose the wrong magnetic order, or give one to a crystal that really has none."], "caution": "Some of these results are doubtful; see the notes after them.", "values": {"sites": {"Cs": {"Vzz_1e21_V_per_m2": -8.99, "asymmetry": 0.41, "isotope": "133Cs", "quadrupole_coupling_size_MHz": 0.745, "highest_NQR_line_MHz": 0.157}, "Pu1": {"Vzz_1e21_V_per_m2": null}, "Pu2": {"Vzz_1e21_V_per_m2": null}, "Se": {"Vzz_1e21_V_per_m2": -34.7, "asymmetry": 0.06}, "O1": {"Vzz_1e21_V_per_m2": 13.0, "asymmetry": 0.12, "Vzz_axis": "towards a neighbouring Se", "isotope": "17O", "quadrupole_coupling_size_MHz": 8.04, "highest_NQR_line_MHz": 2.41}, "O2": {"Vzz_1e21_V_per_m2": 4.35, "asymmetry": 0.42, "Vzz_axis": "towards a neighbouring Pu", "isotope": "17O", "quadrupole_coupling_size_MHz": 2.69, "highest_NQR_line_MHz": 0.782}, "O3": {"Vzz_1e21_V_per_m2": 13.2, "asymmetry": 0.1, "Vzz_axis": "towards a neighbouring Se", "isotope": "17O", "quadrupole_coupling_size_MHz": 8.2, "highest_NQR_line_MHz": 2.45}, "O4": {"Vzz_1e21_V_per_m2": -3.17, "asymmetry": 0.72, "Vzz_axis": "at 73° to its shortest bond (to Pu)", "isotope": "17O", "quadrupole_coupling_size_MHz": 1.96, "highest_NQR_line_MHz": 0.543}, "O5": {"Vzz_1e21_V_per_m2": 13.8, "asymmetry": 0.26, "Vzz_axis": "towards a neighbouring Se", "isotope": "17O", "quadrupole_coupling_size_MHz": 8.52, "highest_NQR_line_MHz": 2.52}, "O6": {"Vzz_1e21_V_per_m2": 4.08, "asymmetry": 0.14, "Vzz_axis": "towards a neighbouring Pu", "isotope": "17O", "quadrupole_coupling_size_MHz": 2.53, "highest_NQR_line_MHz": 0.755}, "O7": {"Vzz_1e21_V_per_m2": 3.94, "asymmetry": 0.08, "Vzz_axis": "towards a neighbouring Pu", "isotope": "17O", "quadrupole_coupling_size_MHz": 2.44, "highest_NQR_line_MHz": 0.731}}}, "structure": {"cell": {"a": 6.933, "b": 7.643, "c": 8.722, "alpha": 111.86, "beta": 99.46, "gamma": 101.56}, "sites": [["Cs", "2i", 0.2812, 0.6592, 0.1926], ["Pu", "1a", 0, 0, 0], ["Pu", "2i", 0.4064, 0.8049, 0.7803], ["Se", "2i", 0.1451, 0.3171, 0.4307], ["O", "2i", 0.0379, 0.7111, 0.7423], ["O", "2i", 0.072, 0.1851, 0.9272], ["O", "2i", 0.2791, 0.5542, 0.4959], ["O", "2i", 0.3131, 0.967, 0.017], ["O", "2i", 0.2785, 0.1845, 0.3118], ["O", "2i", 0.3688, 0.9756, 0.6953], ["O", "2i", 0.4351, 0.6238, 0.8561]], "relaxed_in": "r²SCAN+U (U = 1 eV on Pu)", "starting_structure": "a guess, made by putting other elements into another crystal's structure, and relaxing or resizing it with learned potentials"}, "ground_state": {"method": "r²SCAN+U", "program": "dft", "energy_above_hull_meV_per_atom": 39, "magnetic_order": "ferromagnetic", "kind_of_order_is_decided_in_this_method": false}, "notes_on_the_results": {"notes": ["In 10²¹ V/m², Vzz comes out as +128 (asymmetry 0.87) at Pu1 and +139 (asymmetry 0.21) at Pu2. That isn't given as a value, since the f shell may be partly filled, and this calculation can't be relied on for which of its orbitals are filled.", "By Löwdin's projections, O1's p orbital along the axis of Vzz holds 1.39 electrons, and the two across it 1.75 each on average; O3's p orbital along the axis of Vzz holds 1.39 electrons, and the two across it 1.75 each on average; O5's p orbital along the axis of Vzz holds 1.38 electrons, and the two across it 1.77 each on average. These counts move charge from anions to cations, so they compare only between sites with like neighbours, and to about 0.03 electron. In our tests such counts followed large changes of a gradient, but not always those of about 10%.", "Where the asymmetry is near 1, Vzz's sign and axis say little.", "The remaining notes are on the crystal's structure and ground state.", "The crystal's relaxation moved far from the starting structure.", "The ground state's moments on plutonium are the spins alone, without the orbital moments that spin–orbit coupling brings. The real moments on plutonium, and their order, may be quite different, or they may vanish.", "The magnetic order is undecided, since the lowest states are too close to rank with confidence.", "The electrons with a U may settle in several states, and this is the lowest that a search found in this cell."]}, "run_times": {"this_property": ["r²SCAN+U single point with electric field gradients (21 atoms, 96 k-points, spin-polarised): 1.9 min on 16 vCPUs (Intel Xeon).", "r²SCAN+U single point (21 atoms, 96 k-points, spin-polarised): 2.9 min on 16 vCPUs (Intel Xeon).", "Together these used 77 vCPU-minutes."]}}